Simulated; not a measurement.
{"formula": "Ba2P6O17", "space_group": "P2_1", "property": "surface energy and band edges", "of": {"face": "(1 0 -1)", "termination": "O (out of BaO), with half a plane of O at 0.65 Å, half a plane of O at 0.96 Å, P at 1.41 Å, O at 1.56 Å, Ba (out of BaO) at 1.70 Å and O at 1.79 Å beneath it as cut"}, "method": {"name": "r²SCAN on a slab, with HSE06 for the band edges that are marked so", "program": "dft", "known_error": "In our tests on ten faces, ionisation energies were on average 0.4 eV off in HSE06 and 0.8 in r²SCAN, and up to 1.1 and 1.7 too low (MgO), and seven faces' affinities 0.3 and 0.4 eV off on average, and up to 0.9 and 1.2; the surface energy is untested."}, "notes": ["The cut parts groups that share a corner in the crystal, and leaves the bridging O on only one of them. Such a face may bond again in a way that wasn't found, and lie much lower.", "The band edges are the crystal's own, and leave out the face's states in the gap.", "The cut isn't flat, but goes round some atoms.", "The cut breaks 8.3 Ba–O (2.63 to 3.28 Å) and 1.7 P–O (1.63 Å) bonds per nm², for the two new faces together.", "The slab is bare and stoichiometric. A learned potential (PET-OMat) chose its cut and starting positions, from which r²SCAN relaxed it, with its middle held. A reconstruction may have been missed.", "The remaining notes are on the crystal's structure and ground state.", "The gap in r²SCAN is typically 20 to 30% too narrow, by our tests."], "caution": "Some of these results are doubtful; see the notes after them.", "values": {"surface_energy_J_per_m2": 0.67, "ionisation_energy_eV": 9.16, "electron_affinity_eV": 2.9, "ionisation_energy_hse06_eV": 10.04, "electron_affinity_hse06_eV": 2.6, "gap_at_face_eV": 3.96, "filled_surface_states_above_valence_top_eV": 1.2, "empty_surface_states_below_conduction_bottom_eV": 1.1, "tensile_surface_stress_averaged_over_directions_N_per_m": 0.4, "outer_atoms_move_out_from_slab_middle_A": {"O": -0.11}}, "structure": {"cell": {"a": 7.388, "b": 13.424, "c": 7.46, "beta": 105.64}, "sites": [["Ba", "2a", 0.1148, 0, 0.2639], ["Ba", "2a", 0.163, 0.2163, 0.7048], ["P", "2a", 0.009, 0.7818, 0.8253], ["P", "2a", 0.0643, 0.4972, 0.2775], ["P", "2a", 0.3864, 0.6918, 0.8448], ["P", "2a", 0.3905, 0.4778, 0.8564], ["P", "2a", 0.3994, 0.7827, 0.4983], ["P", "2a", 0.4789, 0.4688, 0.2765], ["O", "2a", 0.0383, 0.3805, 0.3032], ["O", "2a", 0.0188, 0.2998, 0.9891], ["O", "2a", 0.0595, 0.5474, 0.4532], ["O", "2a", 0.0618, 0.0365, 0.8984], ["O", "2a", 0.0813, 0.1991, 0.2996], ["O", "2a", 0.2039, 0.821, 0.4327], ["O", "2a", 0.2272, 0.4104, 0.7952], ["O", "2a", 0.2374, 0.7727, 0.8556], ["O", "2a", 0.2759, 0.5082, 0.2533], ["O", "2a", 0.2939, 0.5879, 0.8676], ["O", "2a", 0.3691, 0.0316, 0.6132], ["O", "2a", 0.3971, 0.6903, 0.6374], ["O", "2a", 0.4319, 0.2077, 0.0205], ["O", "2a", 0.4638, 0.9859, 0.2433], ["O", "2a", 0.4726, 0.3598, 0.3478], ["O", "2a", 0.4964, 0.4574, 0.0725], ["O", "2a", 0.4905, 0.2532, 0.6297]], "relaxed_in": "r²SCAN", "starting_structure": "a calculated one from the Materials Project", "slab": {"atoms": 150, "thickness_A": 17.7, "surface_cell": {"a": 8.97, "b": 13.42, "gamma": 90.0}}}, "ground_state": {"method": "r²SCAN", "program": "dft", "energy_above_hull_meV_per_atom": 0, "magnetic_order": "none"}, "notes_on_the_results": {"notes": ["The face's states suggest that broken P–O bonds are left dangling, and a face that rebonds can have a far lower energy and other band edges.", "The gap is wider than any in our tests, so the band edges may be off by more than in those.", "The remaining notes are on the crystal's structure and ground state.", "Learned potentials relaxed some other structures of this formula and put them higher, and DFT didn't calculate them, so one may still be lower."]}, "run_times": {"this_property": ["The learned potential PET-OMat, first guess at the structure, which DFT may not use (50 atoms): 13 s on 4 vCPUs (Intel Xeon).", "The learned potential PET-OMat, screening and relaxations of candidate slabs, 6 runs: from 5.1 min (at most 128 atoms, 1 face) to 21 min (at most 200 atoms, 7 faces) on 16 vCPUs, summing to 66 min.", "r²SCAN relaxation in a fixed cell, 7 runs (cell with vacuum): from 1.8 min (150 atoms, 4 k-points, 10 steps) to 5.8 min (150 atoms, 6 k-points, 10 steps) on 16 vCPUs, summing to 23 min.", "r²SCAN single point, 24 runs: from 15 s (100 atoms, 2 k-points, cell with vacuum) to 12 min (200 atoms, 32 k-points, cell with vacuum) on 16 vCPUs, summing to 57 min.", "r²SCAN single point with band energies, 4 runs: from 12 s (50 atoms, 12 k-points, bands at 1 k-point) to 6.0 min (150 atoms, 6 k-points, bands at 14 k-points, cell with vacuum) on 16 vCPUs, summing to 15 min.", "HSE06 single point (50 atoms, 12 k-points): 32 s on 32 vCPUs (AMD EPYC).", "HSE06 single point, 2 runs (100 atoms, 2 k-points, cell with vacuum): 74 s to 1.7 min each on 16 vCPUs (AMD EPYC).", "Together these used 44 vCPU-hours.", "These runs were for 7 cuts of its faces together."]}}